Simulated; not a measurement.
{"formula": "CoV5O12", "space_group": "P1", "property": "electric field gradients and quadrupole couplings", "method": {"name": "r²SCAN+U (U = 2.3 eV on Co and 1 eV on V)", "program": "dft", "known_error": "In our tests on 74 crystals, none a known magnet or with a U, 83 quadrupole couplings lay typically 10% from the measured ones, but small ones can be far off, and in four salts with nearly degenerate d orbitals Fe's Mössbauer splittings were mostly 1.6 to 3 times too large."}, "notes": ["The gradients are for atoms at rest. Vzz is the tensor's principal value of largest size. A coupling is the size of eQVzz/h, for the isotope's tabulated quadrupole moment Q (Stone, IAEA, INDC(NDS)-0833, 2021). A site's number counts its element's sites in the structure's order.", "The gradients are those of the magnetic state, whose order, uneven filling of the orbitals or slight distortion can give a site a gradient or an asymmetry that the structure's symmetry forbids. Where it makes a site's atoms differ, the largest is given. An NQR line leaves out the hyperfine field of that order, which would split it.", "The remaining notes are on the crystal's structure and ground state.", "In our tests on oxides, the gap in r²SCAN with a U missed measured ones by 0.5 eV on average, and was about as often too wide as too narrow.", "r²SCAN+U can choose the wrong magnetic order, or give one to a crystal that really has none.", "With a U, an order of the d orbitals can distort a crystal far more than it really does."], "caution": "Some of these results are doubtful; see the notes after them.", "values": {"sites": {"Co": {"Vzz_1e21_V_per_m2": 8.69, "asymmetry": 0.3, "isotope": "59Co", "quadrupole_coupling_size_MHz": 88.3, "highest_NQR_line_MHz": 18.7}, "V1": {"Vzz_1e21_V_per_m2": -3.87, "asymmetry": 0.48, "Vzz_axis": "at 19° to its shortest bond (to O)", "isotope": "51V", "quadrupole_coupling_size_MHz": 4.87, "highest_NQR_line_MHz": 1.02}, "V2": {"Vzz_1e21_V_per_m2": -4.58, "asymmetry": 0.25, "Vzz_axis": "at 25° to its shortest bond (to O)", "isotope": "51V", "quadrupole_coupling_size_MHz": 5.76, "highest_NQR_line_MHz": 1.23}, "V3": {"Vzz_1e21_V_per_m2": 1.76, "asymmetry": 0.31, "Vzz_axis": "at 84° to its shortest bond (to O)", "isotope": "51V", "quadrupole_coupling_size_MHz": 2.21, "highest_NQR_line_MHz": 0.469}, "V4": {"Vzz_1e21_V_per_m2": -4.4, "asymmetry": 0.36, "Vzz_axis": "at 23° to its shortest bond (to O)", "isotope": "51V", "quadrupole_coupling_size_MHz": 5.53, "highest_NQR_line_MHz": 1.17}, "V5": {"Vzz_1e21_V_per_m2": -3.78, "asymmetry": 0.6, "Vzz_axis": "at 23° to its shortest bond (to O)", "isotope": "51V", "quadrupole_coupling_size_MHz": 4.75, "highest_NQR_line_MHz": 0.98}, "O1": {"Vzz_1e21_V_per_m2": 3.02, "asymmetry": 0.72, "isotope": "17O", "quadrupole_coupling_size_MHz": 1.87, "highest_NQR_line_MHz": 0.519}, "O2": {"Vzz_1e21_V_per_m2": -3.87, "asymmetry": 0.32, "isotope": "17O", "quadrupole_coupling_size_MHz": 2.4, "highest_NQR_line_MHz": 0.706}, "O3": {"Vzz_1e21_V_per_m2": 3.78, "asymmetry": 0.14, "isotope": "17O", "quadrupole_coupling_size_MHz": 2.34, "highest_NQR_line_MHz": 0.699}, "O4": {"Vzz_1e21_V_per_m2": 3.84, "asymmetry": 0.19, "isotope": "17O", "quadrupole_coupling_size_MHz": 2.38, "highest_NQR_line_MHz": 0.709}, "O5": {"Vzz_1e21_V_per_m2": -3.79, "asymmetry": 0.46, "isotope": "17O", "quadrupole_coupling_size_MHz": 2.34, "highest_NQR_line_MHz": 0.678}, "O6": {"Vzz_1e21_V_per_m2": -2.36, "asymmetry": 0.74, "isotope": "17O", "quadrupole_coupling_size_MHz": 1.46, "highest_NQR_line_MHz": 0.403}, "O7": {"Vzz_1e21_V_per_m2": -2.29, "asymmetry": 0.69, "isotope": "17O", "quadrupole_coupling_size_MHz": 1.42, "highest_NQR_line_MHz": 0.395}, "O8": {"Vzz_1e21_V_per_m2": -3.71, "asymmetry": 0.44, "isotope": "17O", "quadrupole_coupling_size_MHz": 2.29, "highest_NQR_line_MHz": 0.665}, "O9": {"Vzz_1e21_V_per_m2": 3.85, "asymmetry": 0.22, "isotope": "17O", "quadrupole_coupling_size_MHz": 2.38, "highest_NQR_line_MHz": 0.708}, "O10": {"Vzz_1e21_V_per_m2": 3.81, "asymmetry": 0.14, "isotope": "17O", "quadrupole_coupling_size_MHz": 2.36, "highest_NQR_line_MHz": 0.704}, "O11": {"Vzz_1e21_V_per_m2": -3.73, "asymmetry": 0.33, "isotope": "17O", "quadrupole_coupling_size_MHz": 2.31, "highest_NQR_line_MHz": 0.678}, "O12": {"Vzz_1e21_V_per_m2": 3.01, "asymmetry": 0.86, "isotope": "17O", "quadrupole_coupling_size_MHz": 1.87, "highest_NQR_line_MHz": 0.505}}}, "structure": {"cell": {"a": 5.761, "b": 6.696, "c": 6.713, "alpha": 83.94, "beta": 74.88, "gamma": 74.65}, "sites": [["Co", "1a", 0, 0, 0], ["V", "1a", 0.0046, 0.8864, 0.5236], ["V", "1a", 0.4861, 0.2945, 0.301], ["V", "1a", 0.4972, 0.1735, 0.8275], ["V", "1a", 0.5096, 0.7012, 0.7016], ["V", "1a", 0.9885, 0.4756, 0.1194], ["O", "1a", 0.0149, 0.0087, 0.2964], ["O", "1a", 0.1165, 0.2787, 0.9525], ["O", "1a", 0.187, 0.4415, 0.2877], ["O", "1a", 0.3048, 0.7456, 0.5363], ["O", "1a", 0.3932, 0.8936, 0.875], ["O", "1a", 0.4733, 0.182, 0.5352], ["O", "1a", 0.5223, 0.4655, 0.8118], ["O", "1a", 0.6001, 0.1234, 0.1072], ["O", "1a", 0.6888, 0.4606, 0.2585], ["O", "1a", 0.8085, 0.7161, 0.5571], ["O", "1a", 0.8801, 0.0504, 0.7229], ["O", "1a", 0.9741, 0.7047, 0.0002]], "relaxed_in": "r²SCAN+U (U = 2.3 eV on Co and 1 eV on V)", "starting_structure": "a calculated one from the Alexandria database"}, "ground_state": {"method": "r²SCAN+U", "program": "dft", "energy_above_hull_meV_per_atom": 43, "magnetic_order": "ferromagnetic"}, "notes_on_the_results": {"notes": ["By Löwdin's projections, V1's d orbitals hold 3.22 electrons, and dxy + dx²−y² − (dxz + dyz)/2 − dz² is −0.17, with z along the axis of Vzz; V2's d orbitals hold 3.22 electrons, and dxy + dx²−y² − (dxz + dyz)/2 − dz² is −0.20, with z along the axis of Vzz; V4's d orbitals hold 3.22 electrons, and dxy + dx²−y² − (dxz + dyz)/2 − dz² is −0.19, with z along the axis of Vzz. These counts move charge from anions to cations, so they compare only between sites with like neighbours, and to about 0.03 electron. A positive imbalance makes Vzz more positive, but uneven p orbitals, which aren't counted, often outweigh it.", "Where the asymmetry is near 1, Vzz's sign and axis say little.", "The remaining notes are on the crystal's structure and ground state.", "The crystal's structure is within 0.1 Å of space group C2.", "The crystal's relaxation began in space group C2 with 18 atoms in the primitive cell, and didn't keep that symmetry.", "The electrons with a U may settle in several states, and this is the lowest that a search found in this cell."]}, "run_times": {"this_property": ["r²SCAN+U single point with electric field gradients (18 atoms, 216 k-points, spin-polarised): 96 s on 16 vCPUs (AMD EPYC).", "r²SCAN+U single point (18 atoms, 216 k-points, spin-polarised): 2.5 min on 16 vCPUs (AMD EPYC).", "Together these used 66 vCPU-minutes."]}}